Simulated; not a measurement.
{"formula": "ScCu5Zn2", "space_group": "P4/mmm", "property": "orbital make-up of the electronic states", "method": {"name": "r²SCAN, with Löwdin's projections of the states", "program": "our DFT code", "known_error": "In our tests on 61 crystals, our DFT code and VASP agreed within 0.05 eV on a centre and 1 point on a share nine times in ten, but another choice of orbitals often changes a share by 10 to 60% of itself, and typically moves a centre by 0.1 eV, or by 0.3 for an early metal's d and 0.7 for a metal's p."}, "notes": ["Our DFT code projects the states on free atoms' orbitals, made orthogonal by Löwdin's method, and our own script averages over energy, so counts and shares are approximate.", "A shell's centre is the mean energy of the middle 80% of its filled states, over all its element's atoms, and its marks are the means around their 10% and 90% points. Its count includes its share of the bonds, so a formally empty shell has one too.", "In our tests against measurement (in arXiv:1505.05245 and arXiv:2007.11150), r²SCAN put the d states of Zn and Cd 1.6 to 3.2 eV too high.", "Energies are from the Fermi level, and states are counted down to −12 eV, or −17 for Sc 3d and Zn 3d. A shell may have gaps between its marks, so its centre is a mean and needn't be a level. Weight in a distant band can pull a mark far out, and the centre too.", "Densities of states are of both spins, and are converged to about 5%, except beside narrow peaks and in dips. Those at the Fermi level are averaged over about 0.1 eV, so beside a steep edge they take in its tail.", "The d shell of Sc is wide enough to take in part of the neighbours' states, so its weight in the filled states and at the Fermi level can be too high."], "caution": "Some of these results are doubtful; see the notes after them.", "structure": {"cell": {"a": 4.23, "c": 5.935}, "sites": [["Sc", "1a", 0, 0, 0], ["Cu", "1d", 0.5, 0.5, 0.5], ["Cu", "4i", 0, 0.5, 0.274], ["Zn", "1b", 0, 0, 0.5], ["Zn", "1c", 0.5, 0.5, 0]], "relaxed_in": "r²SCAN", "starting_structure": "a calculated one from the Open Quantum Materials Database"}, "values": {"filled_shells": {"Sc 3d": {"electrons_per_atom": 2.2, "centre_eV": -2.28, "lower_mark_eV": -5.6, "upper_mark_eV": -0.2}, "Cu 3d": {"electrons_per_atom": 9.8, "centre_eV": -3.21, "lower_mark_eV": -4.3, "upper_mark_eV": -2.2}, "Zn 3d": {"electrons_per_atom": 10.0, "centre_eV": -7.43, "lower_mark_eV": -7.7, "upper_mark_eV": -7.0}}, "states_at_the_fermi_level_per_eV_per_atom": 0.42, "mean_states_per_eV_per_atom_in_ranges_from_the_fermi_level": {"−1.5 to 0 eV": 0.4, "−0.3 to 0 eV": 0.47, "0 to 0.3 eV": 0.41, "0 to 1.5 eV": 0.37}, "shares_at_the_fermi_level_percent": {"Sc 3d": 33, "Cu 3d": 17, "Zn 3d": 1, "the rest": 50}, "states_at_the_fermi_level_per_eV_per_atom_of_its_element": {"Sc 3d": 1.11, "Cu 3d": 0.11, "Zn 3d": 0.01}}, "ground_state": {"method": "r²SCAN", "program": "our DFT code", "energy_above_hull_meV_per_atom": 105, "magnetic_order": "none"}, "notes_on_the_results": {"notes": ["Within 1.5 eV of the Fermi level the density of states, per eV and atom and averaged over about 0.1 eV, is highest (0.47) at −0.40 eV. Within 1.5 eV of the Fermi level it is lowest (0.31) at +0.75 eV.", "The rest of the states lies in shells that aren't named, such as most elements' outer s, or in no orbital, as between the atoms. At the Fermi level it is so large that the named shells are a poor description. Most metals' empty p shells aren't projected on, so their neighbours' counts and shares take in part of that weight."]}, "run_times": {"this_property": ["Our DFT code, r²SCAN single point with density of states (8 atoms, 486 k-points, 2,816-point k-mesh for the density of states): 25 s on 16 vCPUs (Intel Xeon)."]}}